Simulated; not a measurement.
{"formula": "Y3Pt2", "space_group": "P-3m1", "property": "orbital make-up of the electronic states", "method": {"name": "r²SCAN, with Löwdin's projections of the states", "program": "our DFT code", "known_error": "In our tests on 61 crystals, our DFT code and VASP agreed within 0.05 eV on a centre and 1 point on a share nine times in ten, but another choice of orbitals often changes a share by 10 to 60% of itself, and typically moves a centre by 0.1 eV, or by 0.3 for an early metal's d and 0.7 for a metal's p."}, "notes": ["Our DFT code projects the states on free atoms' orbitals, made orthogonal by Löwdin's method, and our own script averages over energy, so counts and shares are approximate.", "A shell's centre is the mean energy of the middle 80% of its filled states, over all its element's atoms, and its marks are the means around their 10% and 90% points. Its count includes its share of the bonds, so a formally empty shell has one too.", "Energies are from the Fermi level, and states are counted down to −12 eV, or −17 for Y 4d. A shell may have gaps between its marks, so its centre is a mean and needn't be a level. Weight in a distant band can pull a mark far out, and the centre too.", "Densities of states are of both spins, and are converged to about 5%, except beside narrow peaks and in dips. Those at the Fermi level are averaged over about 0.1 eV, so beside a steep edge they take in its tail.", "The rest of the states lies in shells that aren't named, such as most elements' outer s, or in no orbital, as between the atoms. Most metals' empty p shells aren't projected on, so their neighbours' counts and shares take in part of that weight.", "The d shell of Y is wide enough to take in part of the neighbours' states, so its weight in the filled states and at the Fermi level can be too high.", "These states are calculated without spin–orbit coupling, which would split Pt 5d."], "structure": {"cell": {"a": 4.856, "c": 6.031}, "sites": [["Y", "1a", 0, 0, 0], ["Y", "2d", "1/3", "2/3", 0.3355], ["Pt", "2d", "1/3", "2/3", 0.8242]], "relaxed_in": "r²SCAN", "starting_structure": "a calculated one from the Alexandria database"}, "values": {"filled_shells": {"Y 4d": {"electrons_per_atom": 2.0, "centre_eV": -2.47, "lower_mark_eV": -4.7, "upper_mark_eV": -0.4}, "Pt 5d": {"electrons_per_atom": 9.0, "centre_eV": -3.74, "lower_mark_eV": -4.5, "upper_mark_eV": -3.1}}, "states_at_the_fermi_level_per_eV_per_atom": 0.46, "mean_states_per_eV_per_atom_in_ranges_from_the_fermi_level": {"−1.5 to 0 eV": 0.52, "−0.3 to 0 eV": 0.5, "0 to 0.3 eV": 0.53, "0 to 1.5 eV": 0.97}, "shares_at_the_fermi_level_percent": {"Y 4d": 61, "Pt 5d": 8, "the rest": 31}, "states_at_the_fermi_level_per_eV_per_atom_of_its_element": {"Y 4d": 0.47, "Pt 5d": 0.094}}, "ground_state": {"method": "r²SCAN", "program": "our DFT code", "energy_above_hull_meV_per_atom": 29, "magnetic_order": "none"}, "notes_on_the_results": {"notes": ["Within 1.5 eV of the Fermi level the density of states, per eV and atom and averaged over about 0.1 eV, is highest (1.49) at +1.30 eV. Within 1.5 eV of the Fermi level it is lowest (0.42) at −1.20 eV.", "The remaining notes are on the crystal's structure and ground state.", "Another structure of this formula, one built by analogy with a form of Y₃Pd₂, in space group R-3, lies 19 meV per atom below the crystal."]}, "run_times": {"this_property": ["Our DFT code, r²SCAN single point with density of states (5 atoms, 486 k-points, 2,816-point k-mesh for the density of states): 29 s on 4 vCPUs (Intel Xeon)."]}}